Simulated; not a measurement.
{"formula": "SrPdGa3", "space_group": "Cmcm", "property": "surface energy and work function", "of": {"face": "(1 0 1)", "termination": "Ga, with SrPdGa at 0.13 Å beneath it as cut"}, "method": {"name": "r²SCAN on a slab", "program": "dft", "known_error": "In our r²SCAN tests, work functions were 0.2 eV too low on average and up to 0.7 (37 faces of 16 crystals), and five elements' mean surface energies within 21% of measurement; compounds' are untested."}, "notes": ["The surface stress is rough: in our test on one face of a metal, it went from 0.8 to 1.9 N/m with the mesh and the thickness.", "The cut breaks 17.4 Sr–Ga (3.19 to 3.45 Å), 10.9 Ga–Ga (2.65 to 3.00 Å), 8.7 Sr–Pd (3.32 to 3.65 Å) and 4.4 Pd–Ga (2.56 Å) bonds per nm², for the two new faces together.", "The slab is bare and stoichiometric. A learned potential (PET-OMat) chose its cut and starting positions, from which r²SCAN relaxed it. A reconstruction may have been missed, and no other thickness was tried."], "values": {"surface_energy_J_per_m2": 1.03, "work_function_eV": 3.79, "tensile_surface_stress_averaged_over_directions_N_per_m": 1.0, "outer_atoms_move_out_from_slab_middle_A": {"Ga": -0.05}}, "structure": {"cell": {"a": 6.431, "b": 10.451, "c": 5.991}, "sites": [["Sr", "4c", 0, 0.2351, 0.25], ["Pd", "4c", 0, 0.9011, 0.25], ["Ga", "4c", 0, 0.6599, 0.25], ["Ga", "8e", 0.2804, 0, 0]], "relaxed_in": "r²SCAN", "starting_structure": "a calculated one from the Materials Project", "slab": {"atoms": 50, "thickness_A": 11.0, "surface_cell": {"a": 8.79, "b": 10.45, "gamma": 90.0}}}, "ground_state": {"method": "r²SCAN", "program": "dft", "energy_above_hull_meV_per_atom": 0, "magnetic_order": "none"}, "run_times": {"this_property": ["The learned potential PET-OMat, first guess at the structure, which DFT may not use (10 atoms): 11 s on 4 vCPUs (AMD EPYC).", "The learned potential PET-OMat, screening and relaxations of candidate slabs, 4 runs (at most 112 atoms): from 56 s (1 face) to 3.4 min (13 faces) on 16 vCPUs, summing to 6.6 min.", "r²SCAN relaxation in a fixed cell, 5 runs (cell with vacuum): from 51 s (30 atoms, 42 k-points, 5 steps) to 2.2 min (60 atoms, 24 k-points, 5 steps) on 16 vCPUs (AMD EPYC), summing to 6.7 min.", "r²SCAN single point, 9 runs: from 20 s (10 atoms, 891 k-points) to 2.2 min (60 atoms, 54 k-points, cell with vacuum) on 16 vCPUs (AMD EPYC), summing to 11 min.", "Together these used 6.4 vCPU-hours.", "These runs were for 5 cuts of its faces together."]}}